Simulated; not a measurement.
{"formula": "ZnFeSiO4·H2O", "space_group": "Cc", "property": "band gap", "method": {"name": "HSE06, without phonons or spin–orbit coupling", "program": "dft", "known_error": "In our tests on 44 magnetic insulators of 3d metals, HSE06 missed the measured gap, mostly an edge of absorption, by 0.7 eV on average, and was usually too wide."}, "notes": ["Whether the gap is direct is judged in the zone of the magnetic cell, which is twice as large as the crystal's primitive cell and folds its bands.", "Excitations within a partly filled d shell can absorb light far below this gap.", "The remaining notes are on the crystal's structure and ground state.", "r²SCAN+U can choose the wrong magnetic order, or give one to a crystal that really has none."], "values": {"band_gap_eV": 2.97, "gap_type": "direct", "least_direct_gap_eV": 2.97, "sizes_of_the_largest_moments_within_atomic_spheres_μB": {"Fe": 3.45}}, "structure": {"cell": {"a": 5.001, "b": 15.533, "c": 5.168, "beta": 105.56}, "sites": [["Zn", "4a", 0, 0.2484, 0], ["Fe", "4a", 0.1633, 0.4373, 0.377], ["H", "4a", 0.2024, 0.0154, 0.1106], ["H", "4a", 0.3892, 0.0837, 0.3006], ["Si", "4a", 0.5, 0.363, 0.987], ["O", "4a", 0.3416, 0.1403, 0.5655], ["O", "4a", 0.3845, 0.3543, 0.6587], ["O", "4a", 0.3926, 0.0398, 0.1609], ["O", "4a", 0.3898, 0.279, 0.1195], ["O", "4a", 0.3967, 0.4522, 0.0912]], "relaxed_in": "r²SCAN+U (U = 2.5 eV on Fe)", "starting_structure": "a calculated one from the Open Quantum Materials Database"}, "ground_state": {"method": "r²SCAN+U", "program": "dft", "energy_above_hull_meV_per_atom": 17, "band_gap_eV": 2.36, "magnetic_order": "antiferromagnetic"}, "run_times": {"this_property": ["HSE06 single point with band energies (40 atoms, 20 k-points, bands at 6 k-points, spin-polarised): 4.4 min on 16 vCPUs (Intel Xeon)."]}}